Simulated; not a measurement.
{"material": "amorphous Sn₄₁Zn₃₄Ga₂₅ oxide", "nominal_atomic_percent": {"Ga": 9.86, "O": 60.55, "Sn": 16.17, "Zn": 13.41}, "how_its_cells_were_made": "The learned potential PET-MAD-S 1.6 cooled 6 melts of about 100 atoms (starting temperature 3300 to 3800 K) at 73 to 220 K/ps, with its pressure corrected to DFT's, to 45% of their starting temperature, and then to 300 K in a few ps. VASP, in r²SCAN+rVV10 without spin, then relaxed each glass's atoms and volume at 0 K. Springs kept the hot anions from pairing. So fast a quench leaves more disorder than a real glass has, and the composition may really crystallise or unmix.", "cells": 6, "density": {"method": "The volume that VASP's r²SCAN+rVV10 gave after the learned potential's quench.", "known_error": "It was 4% from the measured density (root mean square) in 45 oxide glasses and dense films.", "g_per_cm3": 6.08}, "thermal_conductivity": {"method": "Calculated by the harmonic theory of Allen and Feldman, in r²SCAN+rVV10 without spin, by our plane-wave PAW DFT code. That relaxed each cell's atoms again at its volume, to 0.003 eV/Å, and found its force constants by perturbation theory, at 500 eV and Γ. They were interpolated to 4×4×4 wavevectors, with the long-ranged forces of the Born charges. A mode's diffusivity sums its couplings to the others by the heat flux, and we gave that sum's delta function a Gaussian's standard deviation of 0.99 to 1.1 meV, which is four spacings of the lower half of the modes. The modes have Bose–Einstein statistics, and the structure is frozen at every temperature. Anharmonicity, the long free paths of sound waves, any electrons' heat and a film's interfaces are left out.", "known_error": "It usually reads low, and it failed its check on films. For about 55 bulk oxide glasses at room temperature, it gave a median 0.8 of the measured value, and 0.65 to 1.1 for eight in ten. About a quarter of those were measured as diffusivities, which we multiplied by our own heat capacities. For 19 oxide and nitride films the median was 0.8 too, but that range was 0.5 to 1.6, and it predicted the changes between one laboratory's films no better than assuming none. In–Zn and In–Ga–Zn oxides read 0.45 to 0.75, and no oxide of Hf or Zr could be checked. Other temperatures are nearly unchecked, and the cold values can be much lower still, as Si₃N₄'s was at 100 K.", "numerical_tests": "In tests on three to fourteen oxide cells each, other k-points, a higher cutoff or HSE06 moved the value at 300 K by under 2%. Twice the atoms moved Al₂O₃'s by 2%, and SiO₂'s by −1 ± 8%. VASP's force constants, with our own sum, agreed within 3% in two cells.", "cautions": ["Some of these results are doubtful; see the notes after them."], "at_300_k_w_per_m_k": 0.83, "its_standard_error_over_the_cells": 0.007, "by_cell_at_300_k_w_per_m_k": {"1": 0.807, "2": 0.856, "3": 0.841, "4": 0.831, "5": 0.822, "6": 0.823}, "thermal_diffusivity_at_300_k_mm2_per_s": 0.319, "by_temperature_w_per_m_k": {"100 K": 0.458, "150 K": 0.607, "200 K": 0.71, "250 K": 0.781, "300 K": 0.83, "400 K": 0.891, "500 K": 0.924, "600 K": 0.944}, "notes_on_the_results": {"cautions": ["In cell 3, some interpolated modes away from Γ are imaginary, and are left out."]}}, "minimum_thermal_conductivity": {"method": "Cahill and Pohl's formula, for comparison, with the speeds of sound from Voigt's averages of VASP's r²SCAN+rVV10 elastic constants. For those a learned potential proposed how the ions follow a strain.", "known_error": "For about 75 oxides and nitrides, the value at 300 K was a median 1.0 times the measured one, and 0.7 to 1.6 for eight in ten. Such cells' Young's moduli average about a fifth under the measured ones, so the speeds are probably a tenth low.", "longitudinal_and_transverse_speeds_km_per_s": [5.25, 2.69], "at_300_k_w_per_m_k": 0.99, "at_high_temperature_w_per_m_k": 1.1}, "thermodynamics": {"method": "Our harmonic sums over the same r²SCAN+rVV10 modes of our DFT code, at constant volume.", "known_error": "They weren't checked against measurements. They leave out anharmonicity, expansion, the glass transition and the configurational entropy.", "heat_capacity_j_per_g_k": {"100 K": 0.186, "150 K": 0.274, "200 K": 0.341, "250 K": 0.392, "300 K": 0.429, "400 K": 0.476, "500 K": 0.502, "600 K": 0.519}, "vibrational_entropy_at_300_k_j_per_k_and_mole_of_atoms": 20.6, "zero_point_energy_mev_per_atom": 66.1}, "vibrations": {"method": "Our sums over the same harmonic r²SCAN+rVV10 modes and Allen–Feldman diffusivities of our DFT code, with the cells pooled. A participation ratio is 1 where all atoms share a mode's energy equally.", "known_error": "They weren't checked against measurements. In four cells of various glasses, VASP's wavenumbers agreed within about 5 cm⁻¹ (root mean square). So small a cell describes the lowest band poorly, and overstates a localised mode's participation ratio.", "columns": ["per cent of the modes", "their mean diffusivity in mm²/s", "per cent of the conductivity at 300 K", "their mean participation ratio at Γ", "per cent of the infrared intensity at Γ, by the Born charges of every cell"], "by_wavenumber_per_cm": {"0 to 50": [1.5, 0.88, 5.5, 0.16, 0.3], "50 to 100": [8.0, 0.474, 15.5, 0.28, 1.4], "100 to 150": [11.2, 0.412, 18.3, 0.33, 2.1], "150 to 200": [10.0, 0.398, 15.5, 0.39, 4.3], "200 to 250": [9.0, 0.334, 11.2, 0.4, 5.5], "250 to 300": [8.1, 0.258, 7.5, 0.4, 7.2], "300 to 350": [6.5, 0.2, 4.4, 0.34, 8.1], "350 to 400": [5.6, 0.2, 3.5, 0.27, 10.3], "400 to 450": [5.3, 0.228, 3.6, 0.25, 13.9], "450 to 500": [5.9, 0.247, 4.0, 0.25, 11.0], "500 to 550": [5.9, 0.233, 3.4, 0.23, 9.8], "550 to 600": [5.6, 0.211, 2.7, 0.22, 8.8], "600 to 650": [5.3, 0.216, 2.3, 0.21, 7.6], "650 to 700": [5.0, 0.183, 1.7, 0.18, 4.2], "700 to 750": [4.1, 0.12, 0.8, 0.13, 3.3], "750 to 800": [2.2, 0.055, 0.2, 0.05, 1.6], "800 to 850": [0.7, 0.033, 0.0, 0.03, 0.6], "850 to 900": [0.1, 0.004, 0.0, 0.01, 0.1]}}, "dielectric_response": {"method": "Perturbation theory in r²SCAN+rVV10 by our DFT code, on a shifted 2×2×2 mesh, with the ions' part from the harmonic modes at Γ. One soft mode can dominate that part in a cell, so these are medians over every cell.", "known_error": "These weren't themselves checked against measurements. In 356 oxide cells both constants were a median 2% above those of a method in VASP, whose static constant erred by about 25% against measured oxides. That one was 1.6 to 1.8 times too high for five of nine films with much La or Zr, and only 0.4 to 0.6 of the four highest measured constants, those of Nb₂O₅, SrTa₂O₆, LaLuO₃ and a bismuth borate.", "electronic_dielectric_constant": 4.13, "static_dielectric_constant": 14.7, "mean_born_charges_e": {"Ga": 3.03, "O": -2.05, "Sn": 4.0, "Zn": 2.2}}, "notes_on_the_results": {"remarks": ["1 of the 6 melts showed Bragg peaks at first, and ended amorphous only when cooled again, faster."]}, "run_times": ["r²SCAN+rVV10 relaxation, perturbation theory with a field and Allen–Feldman sums in our DFT code, 6 runs (99 to 104 atoms): 516 to 781 s each on 16 vCPUs (AMD EPYC)."]}